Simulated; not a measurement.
{"material": "amorphous HfAl₂O₅", "defect": "interstitial Li", "method": "These results are calculated by density functional theory, in the hybrid HSE06 unless a key names another functional. The film is modelled by 6 periodic cells, with no surface, which were chosen from 8 for a low energy and a wide gap. First the learned potential PET-MAD-S 1.6 quenched them from the melt at about 70 K/ps, with springs to keep hot anions from pairing. r²SCAN then aged each by keeping whichever of over 100 local disturbances lowered it, and r²SCAN+rVV10 relaxed it to zero stress. Plain r²SCAN then relaxed its atoms once more. Each site is a random hollow of a cell. The film only relaxes about the defect, and isn't melted or annealed with it, so an impurity that was there during growth may be bonded otherwise. The search can move the defect by a bond or more, and to another place at each charge. Our plane-wave PAW DFT code relaxed each charge at fixed volume and spin, first in r²SCAN (500 eV) from distorted starts and from the neighbouring charges' structures, and then in HSE06 (450 eV) from the best of those, at the k-point (¼, ¼, ¼), with Γ too for the band edges. Spin–orbit coupling and zero-point motion are left out. Charged cells have Kumagai and Oba's correction, and vertical levels that of Gake et al., both in our own code, with the film's dielectric constants from perturbation theory in r²SCAN, at Γ in one to three of its cells.", "known_error": "In our tests, mostly on vacancies, H and main-group guests in oxides and nitrides, a site's thermodynamic level in HSE06 moved by 0.05 eV in VASP at the same structures (root mean square), by 0.2 in a cell four times as large, and by 0.2 with 60% more starts, which moved a mean of six sites by 0.1. Most hardly moved, and a few by 1 eV or more. Those starts moved HSE06's vertical levels by 0.4 eV, and formation energies in both HSE06 and r²SCAN by 0.2, apart from two sites in Si₃N₄. Where we compared them, HSE06's gaps of such cells lay from about 1.5 eV under measured ones (SiO₂ and AlN) to about 1 over (Nb₂O₅), so whether a level near an edge is in a real film's gap isn't settled.", "check_against_measurements": "In HSE06, eleven vertical levels in amorphous oxides were 0.9 eV from measured absorption, photoemission and detrapping energies (root mean square), which misses our bar of 0.6, though an absorption also has the attraction that these leave out. The error in a change was 1.2 eV, against 2.1 for predicting none. HSE06's thermodynamic levels in two silicate glasses failed against redox potentials in melts: under 80% of pairs were in order, and changes were worse than predicting none. A melt compensates each charge and these cells don't, and the errors follow the defect's charge, by about 1 eV for each unit.", "definitions": "A level is the Fermi level at which two relaxed charges are equal in energy, whatever barrier lies between them. A vertical level keeps the atoms of its first charge, and has no attraction between electron and hole. Each method's edges are its own highest filled and lowest empty levels of the same cell with nothing added. They can be tail states, and they and the film's own traps can lie on the miscoordinated atoms that a fast quench leaves. U is the level at which a charge gains an electron less that at which it loses one. It is given only at sites where every carrier is on or beside the defect, and the spin on the Li changes in both steps with no bond between anions made or broken, so its mean needn't be the difference of the mean levels. A carrier counts as spread if under about half of it lies in a sphere of 15 atoms' volume. So small a cell can't hold a shallow, hydrogen-like state. A state with no unpaired electron is spin-restricted. Each method has its own state of each charge, which is the lowest that it found, except that one with a spread carrier has to be 0.7 eV lower to count, and one with a carrier trapped elsewhere 0.5 eV. Charges that weren't tried can be lower, as the film itself can trap further carriers. A bond is any contact within 0.45 Å of the covalent radii's sum that no third atom bridges at over 80°. Formation energies have the Fermi level at the method's own valence edge, and exchange atoms with bcc Li. They leave out what the glass itself gained, where undoing the defect shows a gain. If the Li held all the change, its formal valence would be the charge. An atom's spin or share is that in its Voronoi cell.", "charges_tried": ["+1", "0"], "site": "3 of 6", "place_angstrom": [5.53, 9.78, 4.39], "the_host_cells_atoms_by_number_of_bonds_in_r2scan": {"Al": {"4": 9, "5": 15, "6": 4}, "Hf": {"6": 4, "7": 8, "8": 2}, "O": {"2": 1, "3": 47, "4": 22}}, "structure_before_relaxing_made_from_the_r2scan_host": {"lattice_angstrom": [[10.481, 0.263, -0.038], [0.264, 10.59, -0.136], [-0.039, -0.135, 10.837]], "positions_angstrom": {"Al1": [2.54, 3.18, 4.39], "Al2": [7.61, 3.88, 3.61], "Al3": [4.09, 4.8, 6.17], "Al4": [2.14, 8.14, 10.09], "Al5": [4.67, 5.15, 3.28], "Al6": [9.76, 1.92, 10.57], "Al7": [1.59, 0.49, 8.94], "Al8": [3.72, 10.26, 3.5], "Al9": [9.7, 6.68, 6.04], "Al10": [6.31, 9.16, 2.06], "Al11": [3.95, 3.42, 10.56], "Al12": [9.69, 4.06, 1.84], "Al13": [10.24, 7.91, 8.89], "Al14": [7.59, 6.3, 1.47], "Al15": [4.96, 1.39, 8.42], "Al16": [0.6, 8.87, 3.81], "Al17": [2.54, 2.82, 7.79], "Al18": [7.03, 5.8, 5.54], "Al19": [2.71, 5.88, 8.88], "Al20": [3.35, 7.82, 2.44], "Al21": [9.65, 8.5, 0.91], "Al22": [8.26, 8.24, 3.76], "Al23": [1.1, 8.61, 6.72], "Al24": [0.82, 0.79, 4.53], "Al25": [1.73, 5.48, 1.15], "Al26": [1.81, 6.0, 4.28], "Al27": [3.59, 10.35, 6.35], "Al28": [10.05, 3.88, 5.13], "Hf29": [7.59, 8.49, 7.12], "Hf30": [4.67, 6.72, 10.85], "Hf31": [1.92, 1.95, 1.38], "Hf32": [9.55, 1.03, 7.12], "Hf33": [7.17, 3.52, 10.49], "Hf34": [4.58, 7.74, 7.24], "Hf35": [7.5, 0.05, 9.79], "Hf36": [8.48, 0.85, 2.29], "Hf37": [7.74, 6.49, 9.3], "Hf38": [5.11, 1.92, 2.23], "Hf39": [4.42, 10.18, 0.06], "Hf40": [10.28, 4.29, 8.42], "Hf41": [7.05, 3.12, 7.06], "Hf42": [6.4, 0.3, 5.38], "O43": [5.92, 7.19, 5.9], "O44": [7.96, 4.56, 1.71], "O45": [9.86, 8.2, 7.03], "O46": [2.31, 8.97, 3.36], "O47": [3.54, 5.99, 7.27], "O48": [9.78, 6.16, 9.02], "O49": [5.51, 3.45, 0.78], "O50": [1.46, 7.47, 8.39], "O51": [1.8, 4.37, 8.51], "O52": [10.19, 2.38, 1.48], "O53": [0.83, 7.2, 5.14], "O54": [5.82, 8.59, 0.39], "O55": [3.98, 3.45, 3.28], "O56": [5.61, 10.54, 9.31], "O57": [8.08, 6.46, 7.06], "O58": [5.83, 0.27, 1.38], "O59": [9.23, 0.88, 9.25], "O60": [10.29, 5.06, 6.48], "O61": [0.83, 10.07, 7.77], "O62": [8.57, 6.69, 4.64], "O63": [2.51, 3.87, 0.84], "O64": [0.13, 5.12, 1.5], "O65": [9.0, 2.91, 7.6], "O66": [8.76, 10.03, 0.68], "O67": [7.3, 4.57, 8.74], "O68": [1.02, 1.2, 10.51], "O69": [7.99, 1.82, 0.42], "O70": [9.35, 3.62, 10.21], "O71": [10.23, 0.31, 3.19], "O72": [5.78, 4.56, 6.37], "O73": [2.15, 6.3, 10.61], "O74": [7.14, 7.6, 2.54], "O75": [0.38, 8.28, 10.57], "O76": [5.58, 1.7, 6.75], "O77": [7.02, 2.29, 3.01], "O78": [7.91, 10.47, 7.52], "O79": [7.94, 1.5, 5.73], "O80": [4.77, 8.89, 3.0], "O81": [2.9, 8.75, 6.54], "O82": [3.98, 2.82, 8.86], "O83": [4.47, 6.33, 1.99], "O84": [0.94, 2.09, 8.15], "O85": [2.09, 6.49, 2.61], "O86": [7.81, 9.14, 5.25], "O87": [3.59, 5.64, 4.64], "O88": [0.47, 9.8, 5.34], "O89": [3.74, 1.65, 11.16], "O90": [6.23, 7.64, 8.49], "O91": [0.09, 1.95, 5.62], "O92": [8.02, 4.15, 5.43], "O93": [2.73, 9.84, 9.73], "O94": [4.16, 5.06, 9.86], "O95": [9.83, 8.37, 2.75], "O96": [8.5, 8.55, 9.11], "O97": [3.12, 0.86, 7.83], "O98": [5.28, 9.72, 6.41], "O99": [4.96, 0.77, 4.01], "O100": [6.61, 2.11, 9.07], "O101": [3.21, 0.46, 2.07], "O102": [6.57, 5.88, 0.04], "O103": [3.09, 3.32, 6.12], "O104": [1.64, 2.03, 3.42], "O105": [3.3, 8.44, 0.77], "O106": [1.22, 4.37, 4.44], "O107": [2.6, 0.41, 5.05], "O108": [7.59, 10.04, 3.11], "O109": [8.67, 7.14, 0.4], "O110": [3.78, 7.56, 9.22], "O111": [6.33, 5.11, 3.8], "O112": [9.38, 3.67, 3.52], "Li113": [5.53, 9.78, 4.39]}}, "gap_in_hse06_ev": 5.73, "gap_in_r2scan_ev": 4.53, "levels": [{"charges": "+1/0", "above_valence_edge_in_hse06_ev": 5.02, "below_conduction_edge_in_hse06_ev": 0.71, "above_valence_edge_in_r2scan_ev": 4.13, "notes_on_hse06": ["Here a carrier lies mainly on the film's atoms beyond the defect's first neighbours at charge 0, in a trap that the film has anyway or that the defect made."]}], "states_in_hse06": [{"charge": "+1", "unpaired_electrons": 0, "lowest_of_the_charges_tried_at_fermi_levels": "below 5.02 eV", "formation_energy_in_r2scan_ev": -4.17, "correction_included_in_hse06_ev": 0.2, "bonds_of_the_added_Li": "O at 1.86, O at 1.90, O at 1.98, Al at 2.71 Å", "other_minima": [{"uncorrected_energy_over_this_in_hse06_ev": 0.05, "unpaired_electrons": 0}], "unpaired_electrons_tried_in_either_method": [0], "starts": {"HSE06": 2, "r²SCAN": 8}, "largest_force_ev_per_angstrom": 0.03, "relaxed_positions_of_atoms_that_moved_over_0.15_angstrom": {"Li113": [5.67, 7.44, 3.97]}}, {"charge": "0", "unpaired_electrons": 1, "carriers": "some trapped elsewhere in the film", "lowest_of_the_charges_tried_at_fermi_levels": "above 5.02 eV", "formation_energy_in_r2scan_ev": -0.04, "bonds_of_the_added_Li": "O at 1.86, O at 1.90, O at 1.97, O at 2.38, Al at 2.69 Å", "atoms_with_most_spin": [{"atom": "Hf33", "spin": 0.32, "from_the_added_atom_angstrom": 5.8, "bonds": "O at 2.05, O at 2.13, O at 2.20, O at 2.21, O at 2.22, O at 2.33, O at 2.34 Å"}, {"atom": "Hf37", "spin": 0.29, "from_the_added_atom_angstrom": 5.9, "bonds": "O at 2.05, O at 2.06, O at 2.18, O at 2.18, O at 2.23, O at 2.28, O at 2.33 Å"}], "unpaired_electrons_tried_in_either_method": [1], "starts": {"HSE06": 3, "r²SCAN": 22}, "largest_force_ev_per_angstrom": 0.025, "relaxed_positions_of_atoms_that_moved_over_0.15_angstrom": {"Hf33": [7.23, 3.66, 10.51], "O43": [5.81, 7.1, 5.76], "Li113": [5.65, 7.42, 3.93]}}]}